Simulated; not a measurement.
{"fragment": "CCCHC(CF)O", "formula": "C5HOF", "face": "θ-CuAl₂(101)", "about": "Part of a network of reactions for the thermal atomic layer deposition of CuAl2 on itself. The slab was cut from the crystal at rev-vdW-DF2's lattice (a = 6.044, c = 4.870 Å), and is 6.3 Å thick, with its lowest 42% of atoms held and Al and Cu outermost. In rev-vdW-DF2 its surface energy is 20% above that of the lowest face that was tried, (001), at chemical potentials midway between those of the film's equilibria with its two neighbouring solids. In rev-vdW-DF2's tests of this slab with Cl, CO and an adatom, a finer k-mesh than the energies' moved an energy of adsorption by up to 0.03 eV (2.5%), a wider cell (where the site was the same) by 0.01 eV (1.1%), and more held layers by 0.11 eV (10.4%), where the percentages are of those energies' mean size. By rev-vdW-DF2's static energies this ending would take up more Al even at the film's Al-poor limit, so a lone fragment here binds to a face that would probably be partly covered. The film is taken to be this form of the crystal, though it may grow in another, or be amorphous.", "method": "Plane-wave PAW DFT. rev-vdW-DF2 made the structures and vibrations, from starts that learned potentials proposed, and r²SCAN+rVV10, optB88-vdW and RPBE are single points on those structures. optB88-vdW is close kin to rev-vdW-DF2, so their agreement shows little, and RPBE has no dispersion, so it binds large fragments too weakly. A star marks what is adsorbed. Each fragment is alone in its cell on a clean face, where a film that grows is crowded and rough. Energies are electronic, with no zero-point energy unless they say so. The slab is Al48Cu24, with its lowest 30 atoms held, in a cell of 1.41 nm² by 22.5 Å, with a dipole correction. Its k-mesh is 2×2 shifted for structures and 3×3 shifted for energies, which are extrapolated from a Gaussian smearing of 0.2 eV. Each energy had a search for lower electronic states. rev-vdW-DF2's also tested for a magnet, and the other methods have spin only where it found one. Free molecules and solids were relaxed in rev-vdW-DF2 too, in cells and meshes of their own, and each method has one cutoff for them and the slab. Atoms count as bonded within 1.22 times the sum of their covalent radii plus 0.1 Å, and hollows of different stacking aren't told apart. Wavenumbers are with the slab held still, so by the reduced mass the stretch of a bond to one of its atoms is too low, by up to about half where that atom is much the lighter.", "search": "The learned potential PET-MAD relaxed 112 starts, which were made by docking it at random sites. It then tried 96 changes to the lowest. Another learned potential relaxed 144 more starts. DFT relaxed 5 of the proposed structures.", "known_errors": ["Against 9 binding energies of H, O and small molecules on Ru, Rh and Ir, derived from measurements, the mean absolute error was 0.33 eV (29% of the mean size) in rev-vdW-DF2, 0.49 (43%) in r²SCAN+rVV10, 0.33 (29%) in optB88-vdW and 0.29 (25%) in RPBE. In rev-vdW-DF2, all of them were too strong. RPBE's error is mostly that of NH₃ and two alkanes, which it binds too weakly or not at all. In rev-vdW-DF2, 7 differences between them of over 0.2 eV (0.61 on average) were 25% off, and 100% had the right sign. So rev-vdW-DF2 missed our pass mark (0.2 eV and 25%, with differences under 50% off and 85% right in sign). Trends between faces are barely tested. No measured case had a halogen, a precursor or a large ligand, or was on Mo or a compound.", "A random 75 early fragments were searched again, about three times as hard and from another seed. In rev-vdW-DF2 that found a state over 0.1 eV lower (3% of a mean formation energy) in 6 of them, by at most 0.8 eV. The larger ones among them had had about 50 to 65 starts on PET-MAD, where later ones have 112."], "first_starts_that_became_something_else_on_PET-MAD": {"CCCHC(C)O* + F*": 13, "CCCHCC* + F* + O*": 3, "cyclo[C(O)CFCCCH]*": 1, "cyclo[C(O)CCCCH]* + F*": 1, "others": 2}, "formation_energy_eV": {"reaction": "5 CH4(g) + H2O(g) + HF(g) → CCCHC(CF)O* + 11 H2(g)", "rev-vdW-DF2": 8.0, "r²SCAN+rVV10": 8.71, "optB88-vdW": 7.72, "RPBE": 10.03, "range": "2.31 eV, 27% of their mean size (0.99 eV without RPBE)", "signs": "agree"}, "in_rev-vdW-DF2": {"bonded": "C to 2 Al and 1 Cu; C to 1 Al; O to 2 Al; C to 1 Al and 1 Cu", "bonds_to_the_slab_Å": {"C1–Al(s)": [1.98, 2.2], "C1–Cu(s)": [2.11], "C2–Al(s)": [2.31], "O6–Al(s)": [1.88, 1.95], "C7–Cu(s)": [2.02], "C7–Al(s)": [2.14]}, "own_bonds_Å": {"C1–C2": 1.28, "C2–C3": 1.37, "C3–H4": 1.09, "C3–C5": 1.42, "C5–O6": 1.4, "C5–C7": 1.4, "C7–F8": 1.39}, "bader_charge_e": -3.02, "bader_charges_e": {"C1": -0.93, "C2": -0.44, "C3": 0.04, "H4": 0.1, "C5": 0.41, "O6": -1.48, "C7": -0.09, "F8": -0.64}, "work_function_eV": {"clean": 4.6, "with_it": 4.6}, "d_band_centre_of_the_bonded_atoms_when_clean_eV": -3.3, "largest_move_of_a_slab_atom_Å": 0.66, "wavenumbers_cm-1": "109 136 172 213 237 261 303 334 362 395 452 514 545 602 699 714 875 1005 1077 1183 1256 1410 1815 3106", "poses_and_their_eV_above_it_on_the_structures_mesh": [["C to 2 Al and 1 Cu; C to 1 Al; O to 2 Al; C to 1 Al and 1 Cu", 0.0], ["C to 2 Al and 1 Cu; C to 1 Al; O to 2 Al; C to 1 Al and 1 Cu", 0.15], ["C to 2 Al and 1 Cu; O to 2 Al; C to 1 Al and 1 Cu", 0.31], ["C to 2 Al and 1 Cu; O to 1 Al; C to 1 Al and 1 Cu", 0.72]], "structure_Å": "C1 0.00 0.00 1.08; C2 1.09 -0.23 1.72; C3 2.38 -0.50 2.12; H4 2.69 -0.46 3.16; C5 3.36 -0.67 1.11; O6 2.85 -0.75 -0.19; C7 4.75 -0.55 1.18; F8 5.22 -0.47 2.48; Al(s) 1.51 0.56 -0.41; Cu(s) -0.31 -1.60 -0.25; Al(s) -1.40 0.88 -0.01; Al(s) 3.85 -1.38 -1.74; Cu(s) 5.92 -1.44 -0.21; Al(s) 4.93 1.18 -0.07"}, "run_times": ["a search for a fragment's poses with the learned potential PET-MAD (80 atoms): 530 s on 16 vCPUs (AMD EPYC).", "relaxations with a learned potential, and not DFT (80 atoms): 32 s on one shared H100.", "rev-vdW-DF2 relaxation of a slab, 6 runs (72 to 80 atoms): 53 to 151 s each on 16 vCPUs (AMD EPYC, Intel Xeon).", "rev-vdW-DF2 single point on a slab, with a search for lower electronic states, 3 runs (72 to 80 atoms): 18 to 319 s each on 16 vCPUs (AMD EPYC, Intel Xeon).", "r²SCAN+rVV10 single point on a slab, with a search for lower electronic states, 2 runs (72 to 80 atoms): 152 to 265 s each on 16 vCPUs (Intel Xeon).", "optB88-vdW single point on a slab, with a search for lower electronic states, 2 runs (72 to 80 atoms): 28 to 104 s each on 16 vCPUs (AMD EPYC, Intel Xeon).", "RPBE single point on a slab, with a search for lower electronic states, 2 runs (72 to 80 atoms): 21 to 28 s each on 16 vCPUs (AMD EPYC).", "rev-vdW-DF2 force constants of an adsorbate by finite differences in the DFT code, 2 runs (80 atoms): 535 to 589 s each on 16 vCPUs (Intel Xeon)."]}